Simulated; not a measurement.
{"formula": "BaLaAgSe3", "space_group": "Cmcm", "property": "infrared spectrum", "method": {"name": "r²SCAN+rVV10, from the harmonic vibrations at Γ and the Born charges, with the response to a field in r²SCAN", "program": "dft", "known_error": "In our tests of r²SCAN on 200 measured infrared and Raman lines of 41 crystals, half of the frequencies were within 1.6% and nine in ten within 7%, soft ones worst, but no intensity was compared with a measurement."}, "notes": ["By symmetry, the optical modes are 5Ag + 4B1g + B2g + 5B3g, seen in Raman spectra alone; 6B1u + 6B2u + 4B3u, seen in infrared spectra alone; and 2Au, seen in neither.", "Only a few kinds of bond are examined in naming a mode's motion, so it may also stretch others.", "The lines are at their harmonic, transverse frequencies. Stability away from Γ wasn't calculated. Intensities are areas, averaged over directions and for a mole of the formula as it's written. A relative one has the largest as 100, and is null where symmetry forbids the line. Brackets give the direction of the field that is absorbed. Only the main shares of the kinetic energy are given.", "The remaining notes are on the crystal's structure and ground state.", "r²SCAN+rVV10 puts Cu's and Ag's filled d levels too high, so such a compound's gap is typically 0.6 to 1.1 eV too narrow, and can close."], "structure": {"cell": {"a": 4.375, "b": 14.167, "c": 11.079}, "sites": [["Ag", "4c", 0, 0.4714, 0.25], ["Ba", "4c", 0, 0.7497, 0.25], ["La", "4a", 0, 0, 0], ["Se", "4c", 0, 0.0813, 0.25], ["Se", "8f", 0, 0.3591, 0.0605]], "relaxed_in": "r²SCAN+rVV10", "starting_structure": "a calculated one from the Alexandria database"}, "values": {"infrared_active_lines": 16, "strongest_line_cm-1": 124, "its_intensity_km_per_mol": 400, "total_intensity_km_per_mol": 1201, "highest_polar_longitudinal_frequency_cm-1": 198, "lines": [{"frequency_cm-1": 42, "symmetry": "B1u (∥ c)", "relative_intensity": 3, "raman_active": false, "kinetic_energy": "Ba 37%, Se 29%, La 28%"}, {"frequency_cm-1": 50, "symmetry": "B1g", "relative_intensity": null, "raman_active": true, "kinetic_energy": "Ag 49%, Ba 31%, Se 20%"}, {"frequency_cm-1": 52, "symmetry": "Ag", "relative_intensity": null, "raman_active": true, "kinetic_energy": "Ag 49%, Se 27%, Ba 24%"}, {"frequency_cm-1": 55, "symmetry": "Au", "relative_intensity": null, "raman_active": false, "kinetic_energy": "La 55%, Se 45%"}, {"frequency_cm-1": 56, "symmetry": "B3g", "relative_intensity": null, "raman_active": true, "kinetic_energy": "Ba 66%, Se 23%"}, {"frequency_cm-1": 66, "symmetry": "B3u (∥ a)", "relative_intensity": 0, "raman_active": false, "kinetic_energy": "Ag 56%, Se 27%, La 18%"}, {"frequency_cm-1": 74, "symmetry": "B2u (∥ b)", "relative_intensity": 2, "raman_active": false, "kinetic_energy": "Ag 51%, Se 26%, La 20%"}, {"frequency_cm-1": 74, "symmetry": "B3g", "relative_intensity": null, "raman_active": true, "kinetic_energy": "Ag 59%, Ba 24%, Se 17%"}, {"frequency_cm-1": 76, "symmetry": "B1g", "relative_intensity": null, "raman_active": true, "kinetic_energy": "Ba 58%, Ag 35%"}, {"frequency_cm-1": 79, "symmetry": "B1u (∥ c)", "relative_intensity": 14, "raman_active": false, "kinetic_energy": "Ba 33%, Se 28%, La 24%"}, {"frequency_cm-1": 80, "symmetry": "B3u (∥ a)", "relative_intensity": 0, "raman_active": false, "kinetic_energy": "Ba 69%, La 19%"}, {"frequency_cm-1": 83, "symmetry": "B1u (∥ c)", "relative_intensity": 0, "raman_active": false, "kinetic_energy": "Se 38%, Ag 27%, La 27%"}, {"frequency_cm-1": 90, "symmetry": "Ag", "relative_intensity": null, "raman_active": true, "kinetic_energy": "Ba 69%, Ag 21%"}, {"frequency_cm-1": 100, "symmetry": "B2u (∥ b)", "relative_intensity": 30, "raman_active": false, "kinetic_energy": "Ba 66%, Se 25%"}, {"frequency_cm-1": 117, "symmetry": "B2g", "relative_intensity": null, "raman_active": true, "kinetic_energy": "Se 100%"}, {"frequency_cm-1": 119, "symmetry": "B2u (∥ b)", "relative_intensity": 0, "raman_active": false, "kinetic_energy": "La 62%, Se 24%"}, {"frequency_cm-1": 120, "symmetry": "Au", "relative_intensity": null, "raman_active": false, "kinetic_energy": "Se 55%, La 45%"}, {"frequency_cm-1": 120, "symmetry": "B1g", "relative_intensity": null, "raman_active": true, "kinetic_energy": "Se 92%"}, {"frequency_cm-1": 124, "symmetry": "B3u (∥ a)", "relative_intensity": 100, "raman_active": false, "kinetic_energy": "Se 53%, La 41%"}, {"frequency_cm-1": 128, "symmetry": "B3g", "relative_intensity": null, "raman_active": true, "kinetic_energy": "Se 90%"}, {"frequency_cm-1": 132, "symmetry": "B1u (∥ c)", "relative_intensity": 56, "raman_active": false, "kinetic_energy": "Se 46%, La 45%"}, {"frequency_cm-1": 139, "symmetry": "Ag", "relative_intensity": null, "raman_active": true, "kinetic_energy": "Se 95%"}, {"frequency_cm-1": 150, "symmetry": "Ag", "relative_intensity": null, "raman_active": true, "kinetic_energy": "Se 76%, Ag 23%", "motion": "stretches Ag–Se"}, {"frequency_cm-1": 151, "symmetry": "B1g", "relative_intensity": null, "raman_active": true, "kinetic_energy": "Se 81%, Ag 16%", "motion": "stretches Ag–Se"}, {"frequency_cm-1": 151, "symmetry": "B2u (∥ b)", "relative_intensity": 19, "raman_active": false, "kinetic_energy": "Se 87%"}, {"frequency_cm-1": 152, "symmetry": "B3u (∥ a)", "relative_intensity": 14, "raman_active": false, "kinetic_energy": "Se 81%, Ag 16%", "motion": "stretches Ag–Se"}, {"frequency_cm-1": 157, "symmetry": "B1u (∥ c)", "relative_intensity": 30, "raman_active": false, "kinetic_energy": "Se 59%, La 38%"}, {"frequency_cm-1": 162, "symmetry": "B2u (∥ b)", "relative_intensity": 24, "raman_active": false, "kinetic_energy": "Se 48%, La 43%"}, {"frequency_cm-1": 166, "symmetry": "B3g", "relative_intensity": null, "raman_active": true, "kinetic_energy": "Se 81%, Ag 15%", "motion": "stretches Ag–Se"}, {"frequency_cm-1": 167, "symmetry": "B1u (∥ c)", "relative_intensity": 5, "raman_active": false, "kinetic_energy": "Se 62%, Ag 22%, La 16%", "motion": "stretches Ag–Se"}, {"frequency_cm-1": 168, "symmetry": "Ag", "relative_intensity": null, "raman_active": true, "kinetic_energy": "Se 92%", "motion": "stretches Ag–Se"}, {"frequency_cm-1": 170, "symmetry": "B3g", "relative_intensity": null, "raman_active": true, "kinetic_energy": "Se 88%"}, {"frequency_cm-1": 177, "symmetry": "B2u (∥ b)", "relative_intensity": 3, "raman_active": false, "kinetic_energy": "Se 52%, La 34%", "motion": "stretches Ag–Se"}]}, "ground_state": {"method": "r²SCAN+rVV10", "program": "dft", "energy_above_hull_meV_per_atom": 0, "magnetic_order": "none"}, "notes_on_the_results": {"notes": ["The Born charges, as means over directions and each element's atoms, are 0.61 for Ag, 2.91 for Ba, 3.82 for La and −2.45 for Se. A line's dipole needn't follow from the mean Born charges, since their principal values run from 2.59 to 4.47 for La and from −3.05 to −1.92 for Se."]}, "run_times": {"this_property": ["r²SCAN+rVV10 finite-difference Γ-point phonons with their ground state (12 atoms, 40 k-points): 68 s on 16 vCPUs (AMD EPYC).", "r²SCAN DFPT permittivity and Born charges with their ground state (12 atoms, 40 k-points, further k-points of its own for the field's response): 41 s on 16 vCPUs (AMD EPYC).", "Together these used 29 vCPU-minutes."]}}